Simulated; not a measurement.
{"formula": "LaS2", "space_group": "P2_1/c", "property": "orbital make-up of the electronic states", "method": {"name": "r²SCAN, with Löwdin's projections of the states", "program": "our DFT code", "known_error": "In our tests on 61 crystals, our DFT code and VASP agreed within 0.05 eV on a centre and 1 point on a share nine times in ten, but another choice of orbitals often changes a share by 10 to 60% of itself, and typically moves a centre by 0.1 eV, or by 0.3 for an early metal's d and 0.7 for a metal's p."}, "notes": ["Our DFT code projects the states on free atoms' orbitals, made orthogonal by Löwdin's method, and our own script averages over energy, so counts and shares are approximate.", "A shell's centre is the mean energy of the middle 80% of its filled states, over all its element's atoms, and its marks are the means around their 10% and 90% points. Its count includes its share of the bonds, so a formally empty shell has one too.", "Energies are from the valence-band top, and states are counted down to −12 eV, or −17 for La 5d and S 3p. A shell may have gaps between its marks, so its centre is a mean and needn't be a level. Weight in a distant band can pull a mark far out, and the centre too.", "The shares of the highest filled and the lowest empty state are means over any states that are degenerate with them. Those within 0.3 eV can differ, since a flatter band nearby can outweigh that state.", "The rest of the states lies in shells that aren't named, such as most elements' outer s, or in no orbital, as between the atoms. Most metals' empty p shells aren't projected on, so their neighbours' counts and shares take in part of that weight.", "The d shell of La is wide enough to take in part of the neighbours' states, so its weight in the filled states can be too high.", "The f shell of La is empty in the free atom, so its count is mixed in from other states, and its weight in the filled states depends much on the projection.", "r²SCAN puts the empty f levels of La too low, so their share of the lowest empty states can be too high."], "values": {"filled_shells": {"La 5d": {"electrons_per_atom": 1.8, "centre_eV": null, "lower_mark_eV": null, "upper_mark_eV": -1.6}, "La 4f": {"electrons_per_atom": 0.2, "centre_eV": -1.88, "lower_mark_eV": -5.3, "upper_mark_eV": -0.8}, "S 3p": {"electrons_per_atom": 4.5, "centre_eV": -2.63, "lower_mark_eV": -5.3, "upper_mark_eV": -1.1}}, "shares_within_0.3_eV_of_the_valence_band_top_percent": {"S 3p": 88, "La 5d": 4, "La 4f": 3, "the rest": 5}, "shares_within_0.3_eV_of_the_conduction_band_bottom_percent": {"La 5d": 84, "La 4f": 6, "S 3p": 3, "the rest": 7}, "shares_of_the_highest_filled_state_percent": {"S 3p": 88, "La 4f": 4, "La 5d": 3, "the rest": 5}, "shares_of_the_lowest_empty_state_percent": {"La 5d": 88, "La 4f": 4, "S 3p": 1, "the rest": 7}}, "structure": {"cell": {"a": 8.215, "b": 4.149, "c": 8.226, "beta": 90.08}, "sites": [["La", "4e", 0.2232, 0.2082, 0.3695], ["S", "4e", 0.1347, 0.7352, 0.1261], ["S", "4e", 0.4974, 0.65, 0.3954]], "relaxed_in": "r²SCAN", "starting_structure": "a calculated one from the Materials Project"}, "ground_state": {"method": "r²SCAN", "program": "our DFT code", "energy_above_hull_meV_per_atom": 0, "magnetic_order": "none"}, "notes_on_the_results": {"notes": ["Part of La 5d lies far down, among the s bands, which pull its lower mark down to −12.0 eV, and can pull its centre too, which comes out at −3.81 eV, so neither is given as a value.", "The remaining notes are on the crystal's structure and ground state.", "At its size, the gap in r²SCAN is typically 20 to 40% too narrow, by our tests, and can be under half the real one."]}, "run_times": {"this_property": ["Our DFT code, r²SCAN single point with density of states (12 atoms, 112 k-points, 686-point k-mesh for the density of states): 34 s on 16 vCPUs (AMD EPYC)."]}}